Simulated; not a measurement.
{"formula": "Mg2ZnIn2", "space_group": "Amm2", "property": "relaxed structure and formation energy", "method": {"name": "r²SCAN", "program": "dft", "known_error": "On alloys and other crystals with few anions or none in our tests, it missed measured formation enthalpies by 0.05 eV per atom and volumes by 1.5% on average. Its competing phases and elements may have used any of our builds. Put on one zero, their energies agreed within 0.13 meV per atom in nine of ten, but about one magnetic run in fifty ended in another state."}, "notes": ["A learned potential took the relaxation's first steps, and DFT finished it. No distortion of lower symmetry was looked for, except any that an order of spins or orbitals brings, so the crystal may be unstable against one.", "The hull is built from a list of measured and predicted phases of these elements, in the same method. Most of those were relaxed by a learned potential and then loosely by DFT, which in a few left the potential's cell as it was.", "The states at the Fermi level are averaged over about 0.1 eV.", "A label such as Mg1 counts that element's sites, in the structure's order.", "The formation energy is relative to hcp Mg, hcp Zn and tetragonal In.", "Our list of phases has no other structure of this formula, so none was compared."], "values": {"formation_energy_eV_per_atom": -0.066, "energy_above_hull_meV_per_atom": 69, "cohesive_energy_eV_per_atom": 2.0, "band_gap_eV": 0.0, "states_at_fermi_level_per_eV_per_atom": 0.38, "unenhanced_sommerfeld_coefficient_mJ_per_K2_per_mol_of_atoms": 0.89, "density_g_per_cm3": 5.34, "volume_Å3_per_atom": 21.38, "magnetic_order": "none", "dimensions_of_bonding": 3, "is_polar": true, "nearest_neighbours_Å": {"Zn–In": 2.73, "Mg–Zn": 2.96, "Mg–In": 3.1}, "neighbours": {"Mg1": "4 Zn at 2.96 Å, 6 In at 3.19 Å and 3 Mg (2 at 3.19 and 1 at 3.35 Å)", "Mg2": "8 In (4 at 3.10 and 4 at 3.21 Å), 3 Mg (2 at 3.19 and 1 at 3.35 Å) and 2 Zn at 3.46 Å", "Zn": "3 In (2 at 2.73 and 1 at 2.82 Å), 6 Mg (4 at 2.96 and 2 at 3.46 Å) and 2 Zn at 3.19 Å", "In1": "1 Zn at 2.82 Å, 3 In (1 at 3.16 and 2 at 3.19 Å) and 8 Mg (4 at 3.19 and 4 at 3.21 Å) [cuboctahedron]", "In2": "2 Zn at 2.73 Å (108° apart), 6 Mg (4 at 3.10 and 2 at 3.19 Å) and 3 In (1 at 3.16 and 2 at 3.19 Å)"}, "lowest_mixture_of_other_formulas": [{"formula": "Mg3In4", "space_group": "Cmmm", "share_of_atoms": 0.7, "formation_energy_eV_per_atom": -0.123, "structure_is_by_analogy": true}, {"formula": "MgZn2", "space_group": "P6_3/mmc", "share_of_atoms": 0.3, "formation_energy_eV_per_atom": -0.165, "structure_is_from": "the Materials Project"}], "energy_above_that_mixture_meV_per_atom": 69}, "structure": {"cell": {"a": 3.193, "b": 4.415, "c": 15.169}, "sites": [["Mg", "2a", 0, 0, 0], ["Mg", "2a", 0, 0, 0.2208], ["Zn", "2b", 0.5, 0, 0.4232], ["In", "2b", 0.5, 0, 0.6093], ["In", "2b", 0.5, 0, 0.8177]], "relaxed_in": "r²SCAN", "before_relaxation": {"source": "a calculated one from the Alexandria database", "space_group": "Amm2", "cell": {"a": 3.225, "b": 4.437, "c": 15.468}, "sites": [["Mg", "2a", 0, 0, 0], ["Mg", "2a", 0, 0, 0.219], ["Zn", "2b", 0.5, 0, 0.4248], ["In", "2b", 0.5, 0, 0.61], ["In", "2b", 0.5, 0, 0.8166]]}}, "notes_on_the_results": {"notes": ["No moments survive from a start with parallel spins."]}, "run_times": {"relaxation_and_ground_state": ["The learned potential PET-MAD, first guess at the structure, which DFT may not use (5 atoms): 10 s on 4 vCPUs (Intel Xeon).", "r²SCAN single point, 4 runs (5 atoms): from 6 s (336 k-points, light settings) to 19 s (864 k-points) on 4 vCPUs (AMD EPYC), summing to 46 s.", "r²SCAN relaxation (5 atoms, 360 k-points, 6 steps): 21 s on 4 vCPUs (AMD EPYC).", "r²SCAN relaxation (5 atoms, 864 k-points, 5 steps): 11 s on 16 vCPUs (AMD EPYC).", "r²SCAN single point with band energies (5 atoms, 432 k-points, bands at 358 k-points): 21 s on 4 vCPUs (AMD EPYC).", "Together these used 9.5 vCPU-minutes."]}}